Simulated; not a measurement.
{"formula": "La3Rh4Al2", "space_group": "C2/m", "property": "plasma frequency and Fermi velocity", "method": {"name": "r²SCAN", "program": "The DFT code and BoltzTraP2 26.3.1", "known_error": "In our tests on 28 metals, its plasma frequencies missed the measured ones by 13% in the median and were mostly too high, most of all in the magnets Fe and FeSn, at 1.7 and 2.6 times the measured."}, "notes": ["BoltzTraP2 interpolated the bands from 2393 irreducible k-points. The sums over the Fermi surface are at 300 K, without spin–orbit coupling. The plasma frequency is Drude's, unscreened. All electrons are taken to have one mean free path λ, which isn't calculated. Correlations that make electrons heavier are left out."], "structure": {"cell": {"a": 10.664, "b": 4.162, "c": 8.704, "beta": 98.04}, "sites": [["La", "2a", 0, 0, 0], ["La", "4i", 0.3813, 0, 0.6199], ["Rh", "4i", 0.0974, 0, 0.639], ["Rh", "4i", 0.2886, 0, 0.9085], ["Al", "4i", 0.3173, 0, 0.2064]], "relaxed_in": "r²SCAN", "starting_structure": "a calculated one from the Alexandria database"}, "values": {"plasma_frequency_eV": 3.21, "rms_fermi_velocity_1e5_m_per_s": 3.98, "resistivity_times_mean_free_path_1e-16_ohm_m2": 20.2, "lowest_plasma_frequency_eV": 2.57, "highest_plasma_frequency_eV": 3.94, "resistivity_times_mean_free_path_along_best_axis_1e-16_ohm_m2": 15.3, "resistivity_times_mean_free_path_along_worst_axis_1e-16_ohm_m2": 27.6}, "ground_state": {"method": "r²SCAN", "program": "dft", "energy_above_hull_meV_per_atom": 60, "magnetic_order": "none"}, "notes_on_the_results": {"notes": ["The plasma frequency is 3.94 eV along b, 2.98 at 2° from c and 2.57 at 2° from the normal to the bc plane, with a root mean square of 3.21. On their own k-mesh, these sums have 0.53 states per eV and atom at the Fermi level.", "The resistivity times λ is 15.3 × 10⁻¹⁶ Ω m² along b, 21.3 along c and 27.6 normal to the bc plane, with a harmonic mean of 20.2."]}, "run_times": {"this_property": ["r²SCAN single point with band energies, 8 runs (9 atoms, 240 k-points): from 11 s (bands at 124 k-points) to 30 s (bands at 1,197 k-points) on 16 vCPUs (AMD EPYC), summing to 3.0 min.", "BoltzTraP2, band interpolation and Boltzmann transport, 4 runs (9 atoms, 6 bands): from 4 s (124 irreducible k-points) to 41 s (2,393 irreducible k-points) on 4 vCPUs (AMD EPYC), summing to 58 s.", "Together these used 52 vCPU-minutes."]}}